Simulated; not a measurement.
{"formula": "RbSrBeCl5", "space_group": "C2/c", "property": "relaxed structure and formation energy", "method": {"name": "r²SCAN+rVV10", "program": "dft"}, "notes": ["A learned potential took the relaxation's first steps, and DFT finished it. No distortion of lower symmetry was looked for, except any that an order of spins or orbitals brings, so the crystal may be unstable against one.", "The hull is built from a list of measured and predicted phases of these elements, in the same method. Most of those were relaxed by a learned potential and then loosely by DFT, which in a few left the potential's cell as it was.", "A label such as Cl1 counts that element's sites, in the structure's order.", "The formation energy is relative to bcc Rb, fcc Sr (ferromagnetic in r²SCAN+rVV10, unlike the real metal; the moments lower that metal by about 8 meV per Sr atom), hcp Be and Cl₂ molecules.", "Our list of phases has no other structure of this formula, so none was compared.", "The gap of a halide in r²SCAN+rVV10 is typically 25 to 35% too narrow, by our tests."], "structure": {"cell": {"a": 8.886, "b": 12.011, "c": 9.711, "beta": 113.99}, "sites": [["Rb", "4e", 0, 0.3608, 0.25], ["Sr", "4a", 0, 0, 0], ["Be", "4e", 0, 0.6897, 0.25], ["Cl", "4e", 0, 0.1051, 0.25], ["Cl", "8f", 0.1172, 0.2143, 0.6509], ["Cl", "8f", 0.1632, 0.4089, 0.9171]], "relaxed_in": "r²SCAN+rVV10", "before_relaxation": {"source": "a calculated one from the Alexandria database", "space_group": "C2/c", "cell": {"a": 9.113, "b": 12.073, "c": 10.126, "beta": 113.77}, "sites": [["Rb", "4e", 0, 0.3543, 0.25], ["Sr", "4a", 0, 0, 0], ["Be", "4e", 0, 0.6889, 0.25], ["Cl", "4e", 0, 0.0955, 0.25], ["Cl", "8f", 0.1097, 0.2156, 0.6485], ["Cl", "8f", 0.1636, 0.4111, 0.9048]]}}, "values": {"formation_energy_eV_per_atom": -2.276, "energy_above_hull_meV_per_atom": 85, "cohesive_energy_eV_per_atom": 3.93, "band_gap_eV": 5.97, "gap_is_direct": false, "least_direct_gap_eV": 6.01, "density_g_per_cm3": 2.52, "volume_Å3_per_atom": 29.59, "magnetic_order": "none", "dimensions_of_bonding": 3, "is_polar": false, "nearest_neighbours_Å": {"Be–Cl": 2.04, "Sr–Cl": 2.74, "Rb–Cl": 3.07}, "neighbours": {"Rb": "9 Cl (5 at 3.07 to 3.26 and 4 at 4.00 to 4.09 Å) and 1 Be at 3.95 Å", "Sr": "6 Cl (2 at 2.74, 2 at 2.93 and 2 at 2.97 Å) [SrCl₆ octahedron, angles 85 to 95°]", "Be": "4 Cl (2 at 2.04 and 2 at 2.06 Å) [BeCl₄ tetrahedron]", "Cl1": "2 Sr at 2.74 Å (125° apart) and 1 Rb at 3.07 Å", "Cl2": "1 Be at 2.04 Å, 1 Sr at 2.93 Å and 2 Rb at 3.26 and 4.00 Å", "Cl3": "1 Be at 2.06 Å, 1 Sr at 2.97 Å and 2 Rb at 3.24 and 4.09 Å"}, "lowest_mixture_of_other_formulas": [{"formula": "Rb2BeCl4", "space_group": "Pnma", "share_of_atoms": 0.438, "formation_energy_eV_per_atom": -2.14, "structure_is_by_analogy": true}, {"formula": "SrBeCl4", "space_group": "Pnna", "share_of_atoms": 0.375, "formation_energy_eV_per_atom": -2.333, "structure_is_by_analogy": true}, {"formula": "SrCl2", "space_group": "Pnma", "share_of_atoms": 0.188, "formation_energy_eV_per_atom": -2.932, "structure_is_by_analogy": true}], "energy_above_that_mixture_meV_per_atom": 85}, "notes_on_the_results": {"notes": ["Through its 6 Cl, Sr shares corners with 2 Sr (Sr–Cl–Sr 125°) and 4 Be. Through its 4 Cl, Be shares corners with 4 Sr. That count leaves out Rb.", "The SrCl₂ in the mixture lies 9 meV per atom below a measured form, which is in space group Fm-3m (COD 1541509).", "No moments survive from a start with parallel spins.", "The band gap is indirect, from the zone-boundary point k = (0, 1, 0) to Γ. The least direct gap lies at Γ. Here k is in the reciprocal axes of the conventional cell."], "on_the_method": {"known_error": "On compounds with a large volume per atom in our tests, it missed measured formation enthalpies by 0.06 eV per atom and volumes by 1.7% on average. Its competing phases and elements may have used any of our builds. Put on one zero, their energies agreed within 0.13 meV per atom in nine of ten, but about one magnetic run in fifty ended in another state."}}, "run_times": {"relaxation_and_ground_state": ["The learned potential PET-MAD, first guess at the structure, which DFT may not use (16 atoms): 12 s on 4 vCPUs (Intel Xeon).", "r²SCAN+rVV10 single point, 2 runs (16 atoms): 8 s (3×3×3 k-mesh, spin-polarised) and 13 s (100 k-points) on 16 vCPUs (Intel Xeon).", "r²SCAN+rVV10 relaxation (16 atoms, 3×3×3 k-mesh, 5 steps): 70 s on 16 vCPUs (Intel Xeon).", "r²SCAN+rVV10 single point with band energies, 2 runs (16 atoms, 3×3×3 k-mesh): 8 s (bands at 10 k-points) and 11 s (bands at 56 k-points) on 16 vCPUs (Intel Xeon).", "Together these used 30 vCPU-minutes."]}}